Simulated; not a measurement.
{"formula": "Ag2CuInSe4", "space_group": "I-42m", "property": "relaxed structure and formation energy", "method": {"name": "r²SCAN", "program": "dft", "known_error": "On compounds other than oxides and halides in our tests, it missed measured formation enthalpies by 0.06 eV per atom and volumes by 1.6% on average. Its competing phases and elements may have used any of our builds. Put on one zero, their energies agreed within 0.13 meV per atom in nine of ten, but about one magnetic run in fifty ended in another state."}, "notes": ["A learned potential took the relaxation's first steps, and DFT finished it. No distortion of lower symmetry was looked for, except any that an order of spins or orbitals brings, so the crystal may be unstable against one.", "The hull is built from a list of measured and predicted phases of these elements, in the same method. Most of those were relaxed by a learned potential and then loosely by DFT, which in a few left the potential's cell as it was.", "In our tests the cohesive energies of 22 transition metals missed by 0.4 eV per atom on average, and a compound carries its elements' errors in proportion.", "The states at the Fermi level are averaged over about 0.1 eV.", "Our list of phases has no other structure of this formula, so none was compared."], "values": {"formation_energy_eV_per_atom": -0.251, "energy_above_hull_meV_per_atom": 96, "cohesive_energy_eV_per_atom": 3.02, "band_gap_eV": 0.0, "states_at_fermi_level_per_eV_per_atom": 0.5, "unenhanced_sommerfeld_coefficient_mJ_per_K2_per_mol_of_atoms": 1.18, "density_g_per_cm3": 6.43, "volume_Å3_per_atom": 22.9, "magnetic_order": "none", "dimensions_of_bonding": 3, "is_polar": false, "nearest_neighbours_Å": {"Cu–Se": 2.41, "In–Se": 2.62, "Ag–Se": 2.66}, "neighbours": {"Ag": "4 Se at 2.66 Å [AgSe₄ square]", "Cu": "4 Se at 2.41 Å [CuSe₄ tetrahedron, angles 96 to 116°]", "In": "4 Se at 2.62 Å [InSe₄, with angles of 86 and 122°]", "Se": "1 Cu at 2.41 Å, 1 In at 2.62 Å and 2 Ag at 2.66 Å"}, "shortest_distances_of_other_pairs_Å": {"Ag–Ag": 3.52, "Cu–In": 3.52}, "lowest_mixture_of_other_formulas": [{"formula": "AgInSe2", "space_group": "I-42d", "share_of_atoms": 0.5, "formation_energy_eV_per_atom": -0.536, "structure_is_from": "the Materials Project"}, {"formula": "CuSe", "space_group": "P-3m1", "share_of_atoms": 0.25, "formation_energy_eV_per_atom": -0.203, "structure_is_from": "our own calculations"}, {"formula": "AgSe2", "space_group": "Pnnm", "share_of_atoms": 0.125, "formation_energy_eV_per_atom": -0.088, "structure_is_by_analogy": true}, {"formula": "Ag2Se", "space_group": "P2_12_12_1", "share_of_atoms": 0.125, "formation_energy_eV_per_atom": -0.132, "structure_is_from": "the Materials Project"}], "energy_above_that_mixture_meV_per_atom": 96}, "structure": {"cell": {"a": 7.215, "c": 7.04}, "sites": [["Ag", "4d", 0, 0.5, 0.25], ["Cu", "2a", 0, 0, 0], ["In", "2b", 0, 0, 0.5], ["Se", "8i", 0.1761, 0.1761, 0.2287]], "relaxed_in": "r²SCAN", "before_relaxation": {"source": "a calculated one from the Alexandria database", "space_group": "I-42m", "cell": {"a": 7.273, "c": 7.194}, "sites": [["Ag", "4d", 0, 0.5, 0.25], ["Cu", "2a", 0, 0, 0], ["In", "2b", 0, 0, 0.5], ["Se", "8i", 0.1746, 0.1746, 0.2285]]}}, "notes_on_the_results": {"notes": ["Through its 4 Se, Ag shares corners with 4 Ag (Ag–Se–Ag 146°), 4 Cu and 4 In. Through its 4 Se, Cu shares edges with 2 In, and corners with 8 Ag. Through its 4 Se, In shares edges with 2 Cu, and corners with 8 Ag.", "The formation energy is relative to fcc Ag, fcc Cu, tetragonal In and trigonal Se.", "No lower state came from starting with parallel or opposed spins."]}, "run_times": {"relaxation_and_ground_state": ["The learned potential PET-MAD, first guess at the structure, which DFT may not use (8 atoms): 14 s on 4 vCPUs (AMD EPYC).", "r²SCAN single point, 8 runs: from 7 s (8 atoms, 6×6×6 k-mesh, light settings) to 30 s (16 atoms, 96 k-points, spin-polarised, light settings) on 4 vCPUs, summing to 2.4 min.", "r²SCAN single point, 2 runs (16 atoms, spin-polarised, light settings): 17 s (96 k-points) and 55 s (108 k-points) on 16 vCPUs.", "r²SCAN relaxation (8 atoms, 6×6×6 k-mesh, 5 steps): 32 s on 4 vCPUs (Intel Xeon).", "r²SCAN single point with band energies (8 atoms, 256 k-points, bands at 146 k-points): 11 s on 16 vCPUs (AMD EPYC).", "Together these used 35 vCPU-minutes."]}}